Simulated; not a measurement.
{"formula": "SrAu2Ga2", "space_group": "P4/nmm", "property": "phonon-limited electrical resistivity", "method": {"name": "Harmonic phonons and their coupling to the electrons by linear response in r²SCAN, without spin–orbit coupling, and then the Boltzmann equation, whose result our own script scales to the converged plasma energy", "program": "dft", "known_error": "In our tests it gave 0.35 to 1.6 times the measured resistivities of 37 compounds, and typically 0.85 times."}, "notes": ["The mesh of phonons stands for a supercell 13 Å wide. The electrons' smearing of 0.4 eV, with which the phonons were calculated, can hide a weak charge-density wave. For the sums over the Fermi surface, the phonons and their coupling were interpolated onto a much denser mesh.", "The resistivity that is given without an axis is the inverse of the conductivity's mean over directions, the mean free path is a mean too, and the plasma energy a root mean square.", "Spin–orbit coupling is left out, which may matter with Au.", "In our tests on 20 superconductors, λ in r²SCAN was typically 1.5 times the value inferred from experiment."], "caution": "Some of these results are doubtful; see the notes after them.", "structure": {"origin_choice": 2, "cell": {"a": 4.512, "c": 10.5}, "sites": [["Sr", "2c", 0.25, 0.25, 0.2509], ["Au", "2a", 0.75, 0.25, 0], ["Au", "2c", 0.25, 0.25, 0.6286], ["Ga", "2b", 0.75, 0.25, 0.5], ["Ga", "2c", 0.25, 0.25, 0.8742]], "relaxed_in": "r²SCAN", "starting_structure": "a calculated one from the Materials Project"}, "values": {"resistivity_300K_microohm_cm": 29, "resistivity_by_axis_300K_microohm_cm": {"a": 23, "c": 55}, "resistivity_rise_300K_percent_per_K": 0.34, "resistivity_77K_microohm_cm": 6.3, "resistivity_of_8nm_wire_along_best_of_three_axes_300K_microohm_cm": 35, "current_weighted_mean_free_path_300K_nm": 5.2, "drude_lifetime_300K_fs": 6.2, "electronic_thermal_conductivity_by_wiedemann_franz_300K_W_per_m_K": 25, "plasma_energy_eV": 5.2, "plasma_energy_by_axis_eV": {"a": 5.8, "c": 3.8}, "root_mean_square_fermi_speed_1e6_m_per_s": 0.75, "states_of_both_spins_at_fermi_level_per_eV_per_atom": 0.4, "electron_phonon_coupling_lambda": 0.66, "transport_electron_phonon_coupling": 0.67, "phonon_energy_below_which_half_of_the_transport_coupling_lies_meV": 6.1, "phonon_energy_below_which_half_of_the_resistivity_at_77K_lies_meV": 5.1}, "ground_state": {"method": "r²SCAN", "program": "dft", "energy_above_hull_meV_per_atom": 0, "magnetic_order": "none"}, "notes_on_the_results": {"notes": ["In μΩ cm, the resistivity is 1207 times the transport coupling, λ_tr, over the square of the plasma energy in eV, times 0.99 for how fully 300 K excites the phonons, and times 0.99 for the rest: the current favours the states that scatter least, and the bands change within kT of the Fermi level. The rise with temperature and the value at 77 K are by Ziman's formula, which at 77 K lay 10 to 80% above the full Boltzmann equation in our tests.", "The wire is a square one along a, the best of three directions at right angles, whose walls scatter every electron diffusely. Wires in other directions may differ: in our two tests on cubic metals, they gave up to 7% more in NiAl, and about twice as much in ReO₃.", "The mean free path isn't scaled to the converged plasma energy, and its convergence with the mesh for the Fermi surface wasn't checked. With an eighth of the points on the mesh for the Fermi surface, the resistivity comes out within 1%, and the wire's differs by under 1%. The full mesh's density of states is within 3% of the converged one. The phonons' own mesh wasn't refined. At q = (0, 0, 0.5), q = (0.5, 0, 0.5) and q = (0.5, 0.5, 0.5) in the reciprocal axes of the cell that is given, where a distortion would double the primitive cell, the phonons are merely interpolated, so an instability there could be missed."]}, "run_times": {"this_property": ["r²SCAN single point, 2 runs (10 atoms): 8 s (75 k-points) and 28 s (432 k-points) on 4 vCPUs (AMD EPYC).", "r²SCAN relaxation (10 atoms, 192 k-points, 2 steps): 8 s on 16 vCPUs (AMD EPYC).", "r²SCAN DFPT electron–phonon coupling with its ground state, Boltzmann resistivity and Eliashberg equations (10 atoms, 216 k-points, 8-point q-mesh, 4,096-point fine k- and q-mesh): 31 min on 60 vCPUs (Intel Xeon).", "Together these used 31 vCPU-hours."]}}